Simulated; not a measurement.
{"formula": "AgHgRhCl6", "space_group": "P-31c", "property": "electric field gradients and quadrupole couplings", "method": {"name": "r²SCAN", "program": "dft", "known_error": "These runs use's own PAW data, which differ from the ground state's."}, "notes": ["The gradients are for atoms at rest. Vzz is the tensor's principal value of largest size. A coupling is the size of eQVzz/h, for the isotope's tabulated quadrupole moment Q (Stone, IAEA, INDC(NDS)-0833, 2021).", "Spin–orbit coupling is left out, which can move the gradients at and beside Hg. In our tests it moved some heavy elements' by next to nothing, and Bi's in Bi₂Se₃ by over half.", "We haven't compared a gradient at Hg with measurement, so the known error doesn't cover it.", "The remaining notes are on the crystal's structure and ground state.", "r²SCAN puts Cu's and Ag's filled d levels too high, so such a compound's gap is typically 1 to 2 eV too narrow, and can close."], "caution": "Some of these results are doubtful; see the notes after them.", "structure": {"cell": {"a": 6.521, "c": 11.444}, "sites": [["Ag", "2b", 0, 0, 0], ["Hg", "2c", "1/3", "2/3", 0.25], ["Rh", "2d", "2/3", "1/3", 0.25], ["Cl", "12i", 0.0392, 0.3728, 0.6309]], "relaxed_in": "r²SCAN", "starting_structure": "a calculated one from the Alexandria database"}, "values": {"sites": {"Ag": {"Vzz_1e21_V_per_m2": -1.32, "asymmetry": 0.0}, "Hg": {"Vzz_1e21_V_per_m2": 8.36, "asymmetry": 0.0, "Vzz_axis": "along c", "isotope": "201Hg", "quadrupole_coupling_size_MHz": 78.3, "highest_NQR_line_MHz": 39.1}, "Rh": {"Vzz_1e21_V_per_m2": -0.155, "asymmetry": 0.0}, "Cl": {"Vzz_1e21_V_per_m2": -17.3, "asymmetry": 0.91, "isotope": "35Cl", "quadrupole_coupling_size_MHz": 34.2, "highest_NQR_line_MHz": 19.3}}}, "ground_state": {"method": "r²SCAN", "program": "dft", "energy_above_hull_meV_per_atom": 21, "magnetic_order": "none"}, "notes_on_the_results": {"notes": ["Where the asymmetry is near 1, Vzz's sign and axis say little."]}, "run_times": {"this_property": ["r²SCAN single point with electric field gradients (18 atoms, 144 k-points): 21 s on 4 vCPUs (Intel Xeon)."]}}